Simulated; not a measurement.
{"material": "amorphous La₅₄Al₄₆ oxynitride with 28% N", "family": "amorphous high-κ oxides", "design": {"base": "Al", "second": "La", "second_percent": 54, "third": null, "third_percent": 0, "fourth": null, "fourth_percent": 0, "nitrogen": 28}, "nominal_atomic_percent": {"Al": 19.86, "La": 23.32, "N": 15.91, "O": 40.91}, "method": "One cell of this glass, which learned potentials quenched from the melt and DFT then relaxed. One cell's values scatter about the glass's. Springs kept the hot anions from pairing. So fast a quench leaves more disorder than a real glass has, and the composition may really crystallise or unmix. VASP then calculated the cells in r²SCAN+rVV10 at one k-point, without spin. A cell counts as relaxed if no force is over 0.15 eV/Å. A learned potential proposes how the ions follow a strain or a field, and directions in which it slides are pinned. That can leave one cell's modulus a fifth too high. The moduli are Voigt's averages, an upper bound. Neighbours are counted within 1.32 times the cation's usual distance to its three nearest anions, and their means are over the cations. The mean bond length averages each kind of bond's median. The formation energy is from the elements' crystals and molecules, whose runs had their own cutoff and k-meshes, with no correction. The electrons' responses are plain r²SCAN's. The spectrum is of independent electrons on a finer mesh, with the empty bands raised by HSE06's shift. Tauc's line is fitted where α is 30,000 to 200,000 per cm, and no gap is given where it ends well below the cells' lowest transitions. The index is at 633 nm, from ε∞ in a finite field, with that spectrum's dispersion.", "check_against_measurements": {"summary": "Against measurements on dense films and bulk glasses of oxides and oxynitrides, this method's mean error, and its root-mean-square error in a change, were: density 1% low and 5% (45 cases); Young's modulus 18% low and 21% (29 cases); index 1% high and 3% (34 cases); dielectric constant κ 3% low and 37% (76 cases); Tauc gap 13% low and 23% (31 cases, and 1 with no value). Over amorphous materials of all sorts, they were 1% high and 2% for 50 bond lengths, and 1% high and 13% for 53 coordination numbers. No formation energy or thermal conductivity was compared.", "properties": {"density": {"bar": "met", "least_change_taken_as_resolved": "12%"}, "Young's modulus": {"bar": "missed, with an error in a change of 21% (23% among films), against a bar of 11% and 64% for predicting no change", "least_change_taken_as_resolved": "26%"}, "refractive index": {"bar": "missed, with an error in a change of 4.1% among films, against a bar of 3.5% and 19% for predicting no change", "least_change_taken_as_resolved": "7%"}, "dielectric constant κ": {"bar": "missed, with an error in a change of 37% (45% among films), against a bar of 15% and 90% for predicting no change", "least_change_taken_as_resolved": "57%"}, "Tauc gap": {"bar": "missed, with an error in a change of 23%, against a bar of 9% and 39% for predicting no change", "least_change_taken_as_resolved": "26%"}, "mean bond length": {"bar": "missed, with an error in a change of 2.7% among films, against a bar of 2% and 22% for predicting no change", "least_change_taken_as_resolved": "4%"}, "mean coordination number": {"bar": "missed, with an error in a change of 13% (15% among films), against a bar of 10% and 69% for predicting no change", "least_change_taken_as_resolved": "17%"}}}, "known_limit": "In the comparison with measurements, five of nine films with much La or Zr had a calculated κ of 1.6 to 1.8 times the measured one, though two of LaLuO₃ had a third too little. So a rise in κ that comes from adding either may not be real.", "atoms_in_the_cell": {"Al": 21, "La": 24, "N": 17, "O": 42}, "density_g_per_cm3": 5.187, "youngs_modulus_gpa": 97.129, "mean_coordination": 5.356, "mean_bond_length_angstrom": 2.271, "formation_energy_ev_per_atom": -2.876, "bulk_modulus_gpa": 77.416, "shear_modulus_gpa": 37.621, "failures": [], "structure_from_the_learned_potential": {"cubic_cell_side_angstrom": 11.528, "positions_angstrom": {"Al": [[9.588, 1.812, 4.095], [5.678, 9.115, 5.848], [8.778, 8.861, 1.788], [9.916, 3.326, 10.074], [0.354, 0.642, 3.729], [11.367, 10.898, 6.432], [7.769, 2.656, 6.216], [2.159, 8.362, 6.438], [3.806, 8.929, 1.195], [2.165, 6.526, 0.937], [0.119, 5.272, 2.68], [3.476, 1.865, 8.801], [2.967, 4.449, 2.993], [10.694, 9.672, 11.003], [3.027, 1.708, 2.832], [1.429, 5.471, 5.22], [0.508, 2.612, 1.586], [1.444, 11.133, 1.277], [7.136, 7.178, 6.351], [9.376, 3.874, 0.889], [3.702, 0.476, 0.168]], "La": [[2.407, 9.621, 9.863], [10.076, 4.641, 6.535], [3.029, 10.61, 4.586], [3.326, 3.722, 0.059], [4.658, 4.141, 6.839], [5.69, 0.489, 7.248], [9.179, 0.205, 8.506], [1.103, 2.034, 6.574], [10.481, 6.695, 0.09], [9.304, 0.761, 1.171], [10.7, 8.38, 8.153], [5.99, 10.907, 2.337], [6.659, 2.301, 10.599], [4.304, 7.008, 4.179], [8.431, 6.177, 3.634], [8.424, 10.578, 4.981], [0.642, 1.463, 10.055], [4.631, 7.377, 8.439], [1.314, 5.324, 8.885], [6.541, 2.814, 3.201], [6.045, 6.36, 0.734], [6.781, 9.62, 10.385], [0.163, 8.549, 3.537], [7.884, 5.667, 8.925]], "N": [[1.367, 3.996, 2.373], [0.994, 10.64, 2.952], [10.917, 2.974, 0.145], [9.337, 9.688, 9.783], [10.771, 0.691, 5.217], [8.818, 3.337, 4.846], [3.962, 8.666, 6.067], [10.849, 1.74, 2.685], [6.037, 5.945, 7.083], [5.409, 0.953, 0.558], [0.641, 6.848, 1.876], [2.972, 10.394, 0.581], [8.885, 4.702, 10.82], [1.075, 9.7, 5.844], [2.116, 1.451, 1.154], [0.281, 0.292, 8.025], [8.121, 0.762, 3.361]], "O": [[6.498, 7.178, 10.07], [11.359, 5.545, 4.418], [8.235, 7.23, 1.402], [7.936, 10.237, 1.115], [3.68, 8.858, 2.988], [1.036, 4.484, 6.595], [7.905, 0.901, 6.608], [5.106, 2.485, 8.713], [3.156, 7.711, 0.103], [11.004, 3.29, 8.675], [0.26, 8.435, 10.331], [3.128, 0.629, 9.994], [6.494, 7.855, 4.785], [6.07, 2.614, 5.696], [1.855, 7.818, 8.09], [4.27, 0.573, 3.293], [4.599, 9.524, 9.379], [9.033, 1.764, 10.238], [6.46, 5.32, 3.013], [6.857, 0.161, 9.18], [3.292, 1.37, 7.119], [0.133, 11.095, 11.521], [3.056, 4.861, 4.699], [6.79, 8.758, 7.187], [5.416, 4.346, 11.27], [1.791, 5.398, 11.149], [1.907, 1.464, 4.248], [10.295, 6.195, 8.627], [9.975, 5.06, 2.053], [9.82, 10.045, 6.769], [5.561, 8.833, 1.002], [9.21, 8.732, 3.508], [1.871, 7.142, 5.173], [8.166, 3.624, 7.663], [4.053, 3.149, 2.617], [2.3, 3.05, 9.332], [5.929, 10.675, 5.147], [8.772, 6.61, 6.124], [3.523, 5.817, 1.978], [10.351, 8.935, 1.044], [3.481, 5.396, 8.324], [8.041, 2.83, 1.341]]}}, "structure_relaxed_by_dft": {"cubic_cell_side_angstrom": 11.548, "positions_angstrom": {"Al": [[9.599, 1.812, 4.089], [5.679, 9.131, 5.88], [8.812, 8.86, 1.797], [9.945, 3.327, 10.074], [0.345, 0.644, 3.737], [11.378, 10.918, 6.429], [7.768, 2.676, 6.213], [2.153, 8.39, 6.453], [3.808, 8.94, 1.233], [2.172, 6.553, 0.937], [0.115, 5.277, 2.683], [3.478, 1.883, 8.843], [2.978, 4.464, 2.983], [10.736, 9.685, 11.045], [3.022, 1.718, 2.85], [1.429, 5.48, 5.219], [0.509, 2.615, 1.583], [1.48, 11.168, 1.285], [7.13, 7.175, 6.329], [9.407, 3.875, 0.87], [3.727, 0.505, 0.189]], "La": [[2.425, 9.64, 9.924], [10.096, 4.637, 6.541], [3.04, 10.625, 4.587], [3.317, 3.744, 0.053], [4.611, 4.127, 6.834], [5.693, 0.521, 7.253], [9.184, 0.204, 8.5], [1.095, 2.033, 6.589], [10.529, 6.702, 0.085], [9.311, 0.759, 1.163], [10.764, 8.419, 8.178], [6.008, 10.954, 2.32], [6.689, 2.322, 10.614], [4.3, 7.015, 4.225], [8.473, 6.17, 3.638], [8.425, 10.598, 4.994], [0.635, 1.447, 10.073], [4.639, 7.376, 8.431], [1.302, 5.327, 8.894], [6.543, 2.832, 3.185], [6.077, 6.363, 0.745], [6.791, 9.638, 10.407], [0.195, 8.585, 3.531], [7.914, 5.675, 8.936]], "N": [[1.368, 3.997, 2.39], [1.004, 10.675, 2.953], [10.95, 2.978, 0.132], [9.372, 9.73, 9.828], [10.776, 0.681, 5.216], [8.843, 3.342, 4.853], [3.957, 8.688, 6.104], [10.869, 1.734, 2.678], [5.978, 5.953, 7.0], [5.456, 0.965, 0.562], [0.641, 6.851, 1.883], [3.031, 10.44, 0.623], [8.906, 4.69, 10.815], [1.057, 9.712, 5.842], [2.129, 1.468, 1.158], [0.281, 0.287, 8.033], [8.133, 0.759, 3.355]], "O": [[6.527, 7.183, 10.074], [11.373, 5.556, 4.422], [8.273, 7.232, 1.382], [7.963, 10.24, 1.138], [3.583, 8.814, 3.009], [1.037, 4.489, 6.595], [7.908, 0.92, 6.604], [5.111, 2.493, 8.774], [3.133, 7.765, 0.112], [11.022, 3.3, 8.666], [0.268, 8.44, 10.371], [3.133, 0.648, 10.039], [6.489, 7.892, 4.782], [6.064, 2.632, 5.705], [1.832, 7.847, 8.107], [4.254, 0.562, 3.284], [4.602, 9.531, 9.399], [9.091, 1.748, 10.24], [6.51, 5.309, 2.996], [6.873, 0.137, 9.186], [3.295, 1.426, 7.147], [0.189, 11.09, 11.534], [3.056, 4.884, 4.69], [6.797, 8.733, 7.201], [5.434, 4.336, 11.32], [1.77, 5.436, 11.167], [1.903, 1.456, 4.265], [10.342, 6.224, 8.628], [10.006, 5.048, 2.042], [9.837, 10.055, 6.774], [5.565, 8.821, 1.067], [9.226, 8.748, 3.524], [1.869, 7.15, 5.212], [8.162, 3.622, 7.679], [4.055, 3.151, 2.641], [2.286, 3.056, 9.365], [5.907, 10.7, 5.194], [8.76, 6.581, 6.126], [3.536, 5.816, 1.947], [10.39, 8.957, 1.063], [3.48, 5.403, 8.354], [8.066, 2.839, 1.325]]}}, "run_times": ["melt and quench on the learned potential PET-MAD-S 1.6 (with VASP's single points, to correct its pressure), 6 runs (102 to 104 atoms): 7,485 to 7,653 s each on 4 vCPUs (AMD EPYC).", "r²SCAN+rVV10 relaxation in VASP, 6 runs (102 to 104 atoms): 748 to 1,532 s each on 16 vCPUs (AMD EPYC).", "r²SCAN response to a field in VASP, 4 runs (102 to 104 atoms): 1,927 to 4,958 s each on 16 vCPUs (AMD EPYC, Intel Xeon).", "r²SCAN+rVV10 force constants in VASP, 4 runs (102 to 104 atoms): 921 to 1,756 s each on 16 vCPUs (AMD EPYC).", "r²SCAN+rVV10 elastic constants in VASP, 6 runs (102 to 104 atoms): 1,694 to 3,883 s each on 16 vCPUs (AMD EPYC).", "HSE06 levels in VASP, 4 runs (102 to 104 atoms): 271 to 539 s each on 16 vCPUs (AMD EPYC, Intel Xeon).", "r²SCAN optical spectrum in VASP, 4 runs (102 to 104 atoms): 911 to 1,494 s each on 16 vCPUs (AMD EPYC, Intel Xeon)."]}